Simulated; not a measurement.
{"series": "On fluorinated anatase TiO₂(101), with 10.3 F per nm², one Ti atom takes one Me₂amd after another", "what_changes": "their number", "about": "These values are gathered from the members' own records, and the series may have further members that aren't given here. A pair of members is compared in the methods that have both. The methods disagree on it if two put it in opposite orders, each by more than any stated margin, and it's otherwise too close to tell if one is within that margin. Signs are counted likewise. A percentage is null where the mean size is within the margin. Agreement between methods doesn't show that they're right.", "quantities": [{"quantity": "the energy to take up the last ligand from its acid, in eV", "methods_and_checks": ["A model of a step in thermal atomic layer etching. Materials and reagents are varied systematically, so this pair needn't be a known or workable etch. Each value is the energy of its equation's right side less the left, so a large positive one is a very unfavourable step. What isn't in square brackets is a gas. Each gas is the one written molecule, though some would condense or form dimers, as those of Al and Ga do strongly. Plane-wave PAW DFT, with no zero-point terms. Learned potentials proposed the structures, r²SCAN+rVV10 converged them, and any other method is a single point on those. RPBE has no dispersion term, so can put a state that dispersion binds, as it does a large adsorbed molecule, far too high. This sort missed our check against the temperatures at which chlorosilanes and TiCl₄ begin to etch fluoride powders, which tests only an order. Over 17 cases, the energy of an atom's whole removal from one flat face in r²SCAN+rVV10 put 28 of 38 like pairs (74%) in the measured order, where the mark was 75% and chance gives 50%. Those cases rest on seven slabs, and no other ligand or sort of surface was tested. With two or more ligands on the atom, one search alone can miss a far lower form. "], "members": [{"member": "1", "note": "[surface] + H(Me₂amd) → [Ti with 1 Me₂amd] + HF. Me₂amd is N,N'-dimethylacetamidinate.", "r²SCAN+rVV10": 0.25, "HSE06-D3(BJ)": 0.22, "rev-vdW-DF2": 0.28, "RPBE": 1.17}, {"member": "2", "note": "[Ti with 1 Me₂amd] + H(Me₂amd) → [Ti with 2 Me₂amd] + HF. With 2 Me₂amd, a ligand is mainly bonded to a neighbouring Ti atom. Me₂amd is N,N'-dimethylacetamidinate. By a learned potential, the surface with 2 Me₂amd on its Ti atom and 2 F fewer is metastable by about 0.2 eV.", "r²SCAN+rVV10": 0.56, "HSE06-D3(BJ)": 0.52, "rev-vdW-DF2": 0.58, "RPBE": 1.82}, {"member": "3", "note": "[Ti with 2 Me₂amd] + H(Me₂amd) → [Ti with 3 Me₂amd] + HF. With 2 Me₂amd, a ligand is mainly bonded to a neighbouring Ti atom. With 3 Me₂amd, 1 of the surface's own O has changed site. That state's energy includes this, on which the methods can differ much. With 3 Me₂amd, the Ti atom has moved 4.1 Å from its site, and is already partly removed. Me₂amd is N,N'-dimethylacetamidinate. By a learned potential, the surface with 3 Me₂amd on its Ti atom and 3 F fewer is metastable by about 0.5 eV. Its own record lists a doubt.", "r²SCAN+rVV10": 1.19, "HSE06-D3(BJ)": 0.96, "rev-vdW-DF2": 1.01, "RPBE": 1.61, "ωB97M-V": 1.01}], "agreement": {"margin": 0.03, "all methods but RPBE": {"on_each_member's_sign": {"agree": 3, "disagree": 0}, "on_each_pair's_order": {"agree": 3, "disagree": 0}}, "all methods": {"on_each_member's_sign": {"agree": 3, "disagree": 0}, "on_each_pair's_order": {"agree": 2, "disagree": 1}}, "HSE06-D3(BJ) against r²SCAN+rVV10": {"on_each_member's_sign": {"agree": 3, "disagree": 0}, "on_each_pair's_order": {"agree": 3, "disagree": 0}, "mean_difference": -0.1, "mean_absolute_difference_as_percent_of_the_mean_size": 15.0, "mean_absolute_difference_in_changes_between_members_as_percent_of_their_mean_size": 21.3}, "rev-vdW-DF2 against r²SCAN+rVV10": {"on_each_member's_sign": {"agree": 3, "disagree": 0}, "on_each_pair's_order": {"agree": 3, "disagree": 0}, "mean_difference": -0.0433, "mean_absolute_difference_as_percent_of_the_mean_size": 11.5, "mean_absolute_difference_in_changes_between_members_as_percent_of_their_mean_size": 22.3}, "RPBE against r²SCAN+rVV10": {"on_each_member's_sign": {"agree": 3, "disagree": 0}, "on_each_pair's_order": {"agree": 2, "disagree": 1}, "mean_difference": 0.867, "mean_absolute_difference_as_percent_of_the_mean_size": 130.0, "mean_absolute_difference_in_changes_between_members_as_percent_of_their_mean_size": 89.4}}}, {"quantity": "the energy for the atom to leave with its ligands, in eV", "methods_and_checks": ["A model of a step in thermal atomic layer etching. Materials and reagents are varied systematically, so this pair needn't be a known or workable etch. Each value is the energy of its equation's right side less the left, so a large positive one is a very unfavourable step. What isn't in square brackets is a gas. Each gas is the one written molecule, though some would condense or form dimers, as those of Al and Ga do strongly. Plane-wave PAW DFT, with no zero-point terms. Learned potentials proposed the structures, r²SCAN+rVV10 converged them, and any other method is a single point on those. RPBE has no dispersion term, so can put a state that dispersion binds, as it does a large adsorbed molecule, far too high. This sort missed our check against the temperatures at which chlorosilanes and TiCl₄ begin to etch fluoride powders, which tests only an order. Over 17 cases, the energy of an atom's whole removal from one flat face in r²SCAN+rVV10 put 28 of 38 like pairs (74%) in the measured order, where the mark was 75% and chance gives 50%. Those cases rest on seven slabs, and no other ligand or sort of surface was tested. With two or more ligands on the atom, one search alone can miss a far lower form. "], "members": [{"member": "1", "note": "[Ti with 1 Me₂amd] → [vacancy] + TiF₃(Me₂amd). Around the vacancy, 1 of the surface's own O has changed site. That state's energy includes this, on which the methods can differ much.", "r²SCAN+rVV10": 3.65, "HSE06-D3(BJ)": 3.66, "rev-vdW-DF2": 2.94, "RPBE": 0.63}, {"member": "2", "note": "[Ti with 2 Me₂amd] → [vacancy] + TiF₂(Me₂amd)₂. With 2 Me₂amd, a ligand is mainly bonded to a neighbouring Ti atom. Around the vacancy, 1 of the surface's own O has changed site. That state's energy includes this, on which the methods can differ much. By a learned potential, the surface with 2 Me₂amd on its Ti atom and 2 F fewer is metastable by about 0.2 eV.", "r²SCAN+rVV10": 3.67, "HSE06-D3(BJ)": 3.68, "rev-vdW-DF2": 2.94, "RPBE": -0.21, "ωB97M-V": 3.67}, {"member": "3", "note": "[Ti with 3 Me₂amd] → [vacancy] + TiF(Me₂amd)₃. With 3 Me₂amd, 1 of the surface's own O has changed site. That state's energy includes this, on which the methods can differ much. With 3 Me₂amd, the Ti atom has moved 4.1 Å from its site, and is already partly removed. Around the vacancy, 1 of the surface's own O has changed site. That state's energy includes this, on which the methods can differ much. By a learned potential, the surface with 3 Me₂amd on its Ti atom and 3 F fewer is metastable by about 0.5 eV. Its own record lists a doubt.", "r²SCAN+rVV10": 3.33, "HSE06-D3(BJ)": 3.57, "rev-vdW-DF2": 2.76, "RPBE": -0.37, "ωB97M-V": 3.47}], "agreement": {"margin": 0.03, "all methods but RPBE": {"on_each_member's_sign": {"agree": 3, "disagree": 0}, "on_each_pair's_order": {"agree": 2, "disagree": 0, "too_close_to_tell": 1}}, "all methods": {"on_each_member's_sign": {"agree": 1, "disagree": 2}, "on_each_pair's_order": {"agree": 2, "disagree": 0, "too_close_to_tell": 1}}, "HSE06-D3(BJ) against r²SCAN+rVV10": {"on_each_member's_sign": {"agree": 3, "disagree": 0}, "on_each_pair's_order": {"agree": 2, "disagree": 0, "too_close_to_tell": 1}, "mean_difference": 0.0867, "mean_absolute_difference_as_percent_of_the_mean_size": 2.4, "mean_absolute_difference_in_changes_between_members_as_percent_of_their_mean_size": 67.6}, "rev-vdW-DF2 against r²SCAN+rVV10": {"on_each_member's_sign": {"agree": 3, "disagree": 0}, "on_each_pair's_order": {"agree": 2, "disagree": 0, "too_close_to_tell": 1}, "mean_difference": -0.67, "mean_absolute_difference_as_percent_of_the_mean_size": 18.9, "mean_absolute_difference_in_changes_between_members_as_percent_of_their_mean_size": 47.1}, "ωB97M-V against r²SCAN+rVV10": {"on_each_member's_sign": {"agree": 2, "disagree": 0}, "on_each_pair's_order": {"agree": 1, "disagree": 0}, "mean_difference": 0.07, "mean_absolute_difference_as_percent_of_the_mean_size": 2.0, "mean_absolute_difference_in_changes_between_members_as_percent_of_their_mean_size": 41.2}, "RPBE against r²SCAN+rVV10": {"on_each_member's_sign": {"agree": 1, "disagree": 2}, "on_each_pair's_order": {"agree": 2, "disagree": 0, "too_close_to_tell": 1}, "mean_difference": -3.53, "mean_absolute_difference_as_percent_of_the_mean_size": 99.5, "mean_absolute_difference_in_changes_between_members_as_percent_of_their_mean_size": 252.9}}}, {"quantity": "the energy of the whole removal from this site, in eV", "methods_and_checks": ["A model of a step in thermal atomic layer etching. Materials and reagents are varied systematically, so this pair needn't be a known or workable etch. Each value is the energy of its equation's right side less the left, so a large positive one is a very unfavourable step. What isn't in square brackets is a gas. Each gas is the one written molecule, though some would condense or form dimers, as those of Al and Ga do strongly. Plane-wave PAW DFT, with no zero-point terms. Learned potentials proposed the structures, r²SCAN+rVV10 converged them, and any other method is a single point on those. RPBE has no dispersion term, so can put a state that dispersion binds, as it does a large adsorbed molecule, far too high. This sort missed our check against the temperatures at which chlorosilanes and TiCl₄ begin to etch fluoride powders, which tests only an order. Over 17 cases, the energy of an atom's whole removal from one flat face in r²SCAN+rVV10 put 28 of 38 like pairs (74%) in the measured order, where the mark was 75% and chance gives 50%. Those cases rest on seven slabs, and no other ligand or sort of surface was tested. With two or more ligands on the atom, one search alone can miss a far lower form. "], "members": [{"member": "1", "note": "[surface] + H(Me₂amd) → [vacancy] + TiF₃(Me₂amd) + HF. Around the vacancy, 1 of the surface's own O has changed site. That state's energy includes this, on which the methods can differ much.", "r²SCAN+rVV10": 3.9, "HSE06-D3(BJ)": 3.88, "rev-vdW-DF2": 3.22, "RPBE": 1.8, "ωB97M-V": 3.88}, {"member": "2", "note": "[surface] + 2 H(Me₂amd) → [vacancy] + TiF₂(Me₂amd)₂ + 2 HF. Around the vacancy, 1 of the surface's own O has changed site. That state's energy includes this, on which the methods can differ much.", "r²SCAN+rVV10": 4.48, "HSE06-D3(BJ)": 4.42, "rev-vdW-DF2": 3.8, "RPBE": 2.79, "ωB97M-V": 4.42}, {"member": "3", "note": "[surface] + 3 H(Me₂amd) → [vacancy] + TiF(Me₂amd)₃ + 3 HF. Around the vacancy, 1 of the surface's own O has changed site. That state's energy includes this, on which the methods can differ much. Its own record lists a doubt.", "r²SCAN+rVV10": 5.33, "HSE06-D3(BJ)": 5.27, "rev-vdW-DF2": 4.63, "RPBE": 4.24, "ωB97M-V": 5.24}], "agreement": {"margin": 0.03, "all methods but RPBE": {"on_each_member's_sign": {"agree": 3, "disagree": 0}, "on_each_pair's_order": {"agree": 3, "disagree": 0}}, "all methods": {"on_each_member's_sign": {"agree": 3, "disagree": 0}, "on_each_pair's_order": {"agree": 3, "disagree": 0}}, "HSE06-D3(BJ) against r²SCAN+rVV10": {"on_each_member's_sign": {"agree": 3, "disagree": 0}, "on_each_pair's_order": {"agree": 3, "disagree": 0}, "mean_difference": -0.0467, "mean_absolute_difference_as_percent_of_the_mean_size": 1.0, "mean_absolute_difference_in_changes_between_members_as_percent_of_their_mean_size": 2.8}, "rev-vdW-DF2 against r²SCAN+rVV10": {"on_each_member's_sign": {"agree": 3, "disagree": 0}, "on_each_pair's_order": {"agree": 3, "disagree": 0}, "mean_difference": -0.687, "mean_absolute_difference_as_percent_of_the_mean_size": 15.0, "mean_absolute_difference_in_changes_between_members_as_percent_of_their_mean_size": 1.4}, "ωB97M-V against r²SCAN+rVV10": {"on_each_member's_sign": {"agree": 3, "disagree": 0}, "on_each_pair's_order": {"agree": 3, "disagree": 0}, "mean_difference": -0.0567, "mean_absolute_difference_as_percent_of_the_mean_size": 1.2, "mean_absolute_difference_in_changes_between_members_as_percent_of_their_mean_size": 4.9}, "RPBE against r²SCAN+rVV10": {"on_each_member's_sign": {"agree": 3, "disagree": 0}, "on_each_pair's_order": {"agree": 3, "disagree": 0}, "mean_difference": -1.63, "mean_absolute_difference_as_percent_of_the_mean_size": 35.6, "mean_absolute_difference_in_changes_between_members_as_percent_of_their_mean_size": 70.6}}}]}